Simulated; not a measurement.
{"formula": "La3CoAlS7", "space_group": "P6_3", "property": "a calculation that gave no result", "of": {"calculation": "a slab", "settings": {"faces": 3, "most_electrons": 3000, "hybrid_electrons": 1200, "states": true, "thickness": 12, "hybrid": true}, "face": "(1 1 -2 1)"}, "method": {"name": "a slab, for the crystal as relaxed in r²SCAN", "program": "dft"}, "notes": ["The remaining notes are on the crystal's structure and ground state.", "r²SCAN can choose the wrong magnetic order, or give one to a crystal that really has none."], "caution": "Some of these results are doubtful; see the notes after them.", "structure": {"cell": {"a": 10.153, "c": 6.127}, "sites": [["La", "6c", 0.1438, 0.3742, 0], ["Co", "2a", 0, 0, 0.292], ["Al", "2b", "1/3", "2/3", 0.4225], ["S", "2b", "1/3", "2/3", 0.7845], ["S", "6c", 0.0891, 0.2271, 0.5612], ["S", "6c", 0.1003, 0.5792, 0.2786]], "relaxed_in": "r²SCAN", "starting_structure": "a calculated one from the Materials Project"}, "ground_state": {"method": "r²SCAN", "program": "dft", "energy_above_hull_meV_per_atom": 7, "magnetic_order": "antiferromagnetic"}, "notes_on_the_results": {"notes": ["Those differ slightly, which adds to the error of any difference between the runs, and can by itself fail a check.", "The slab of (1 1 -2 1) gave no values. A run needed more time or memory than it was given.", "The remaining notes are on the crystal's structure and ground state.", "In its magnetic order, a distortion shifts atoms by up to 0.04 Å, which is averaged out in the structure that is given.", "Without a U, the gap in r²SCAN of a compound with moments on an open d shell can be several times too narrow."]}, "run_times": {"this_calculation": ["The learned potential PET-OMat, first guess at the structure, which DFT may not use (48 atoms): 9 s on 4 vCPUs (Intel Xeon).", "The learned potential PET-OMat, screening and relaxations of candidate slabs, 6 runs: from 8 s (at most 96 atoms) to 7.3 min (at most 200 atoms, 9 faces) on 16 vCPUs, summing to 18 min.", "r²SCAN single point (240 atoms, 4 k-points, spin-polarised, cell with vacuum): 12 min on 32 vCPUs (Intel Xeon).", "r²SCAN single point, 17 runs (spin-polarised): from 32 s (48 atoms, 3×3×3 k-mesh) to 13 min (144 atoms, 9 k-points, cell with vacuum) on 16 vCPUs (AMD EPYC), summing to 93 min.", "r²SCAN single point, out of memory (240 atoms, 16 k-points, spin-polarised, cell with vacuum): 14 s on 16 vCPUs (AMD EPYC).", "r²SCAN relaxation in a fixed cell, 5 runs (spin-polarised, cell with vacuum): from 3.0 min (96 atoms, 16 k-points, 2 steps) to 15 min (96 atoms, 6 k-points, 8 steps) on 16 vCPUs (AMD EPYC), summing to 32 min.", "r²SCAN relaxation in a fixed cell, 2 runs (144 atoms, 6 k-points, spin-polarised, cell with vacuum): 9.3 min (6 steps) and 10 min (8 steps) on 32 vCPUs (AMD EPYC).", "r²SCAN single point with band energies, 5 runs (spin-polarised): from 18 s (48 atoms, 9 k-points, bands at 1 k-point) to 22 min (144 atoms, 9 k-points, bands at 14 k-points, cell with vacuum) on 16 vCPUs (AMD EPYC), summing to 45 min.", "HSE06 single point with band energies (48 atoms, 9 k-points, bands at 1 k-point, spin-polarised): 84 s on 32 vCPUs (AMD EPYC).", "HSE06 single point, 2 runs (96 atoms, 4 k-points, spin-polarised, cell with vacuum): 18 to 24 min each on 32 vCPUs (Intel Xeon).", "HSE06 single point (48 atoms, 4 k-points, spin-polarised, cell with vacuum): 7.0 min on 16 vCPUs (AMD EPYC).", "r²SCAN single point, with its SCF unconverged (96 atoms, 9 k-points, spin-polarised, cell with vacuum): 33 min on 16 vCPUs (AMD EPYC).", "r²SCAN single point, with its SCF unconverged (96 atoms, 36 k-points, spin-polarised, cell with vacuum): 59 min on 32 vCPUs (Intel Xeon).", "r²SCAN single point, 2 runs (96 atoms, spin-polarised, cell with vacuum): 1.7 h (9 k-points) and 2.2 h (36 k-points) on 32 vCPUs.", "Together these used 257 vCPU-hours."]}}